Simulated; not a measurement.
{"formula": "BaAu2O4", "space_group": "I4_1/a", "property": "point defect", "of": {"defect": "Y on Ba's site"}, "method": {"name": "HSE06 supercell at one k-point, with the atoms held where r²SCAN left them after a search in PBEsol, and corrected for its size", "program": "VASP 6.6.1, with our DFT code for the band gap and the permittivities, and pydefect 0.10.1 for the correction", "known_error": "Twenty donors' levels were 0.13 eV from measured ones on average, but the eight deeper than 0.1 eV were 0.3 off and the worst 1.2."}, "notes": ["Charges from +1 to −1 were calculated, in a supercell of 70 atoms whose images lie 10.3 Å apart. There, at one mean-value k-point, away from Γ, VASP relaxed ten defect structures with PBEsol, and then, with r²SCAN, the best at each charge that the defect held. A relaxation stops, often at its first step in the second functional, once it is predicted to gain under 4 meV more in the first or 8 meV in the second, and that gain is counted. One that runs out of steps may have up to 50 meV left. The size correction (after Kumagai and Oba) uses a static permittivity of 9.5 to 11.4 by axis.", "Only the nearest neighbours are listed, so longer bonds may be left out.", "The remaining notes are on the crystal's structure and ground state.", "In our tests on compounds of Rh, Ir, Pd, Pt or Au with oxygen or a halogen, the gap in r²SCAN was typically 30 to 50% narrower than HSE06's, which may itself be too wide."], "caution": "Some of these results are doubtful; see the notes after them.", "values": {"host_band_gap_eV": 3.1, "stable_charges": [1, 0], "further_charges_may_be_stable": true, "transition_levels": [{"charges": "+1/0", "above_valence_band_eV": 2.46, "below_conduction_band_eV": 0.64}]}, "structure": {"origin_choice": 2, "cell": {"a": 6.472, "c": 10.27}, "sites": [["Ba", "4a", 0, 0.25, 0.125], ["Au", "8d", 0, 0, 0.5], ["O", "16f", 0.1491, 0.0153, 0.3291]], "relaxed_in": "r²SCAN", "starting_structure": "a measured one from the Crystallography Open Database"}, "ground_state": {"method": "r²SCAN", "program": "our DFT code", "energy_above_hull_meV_per_atom": 0, "magnetic_order": "none"}, "notes_on_the_results": {"notes": ["VASP then ran HSE06 on two of the defect's structures and on the perfect cell, with the atoms held. Those are the states that were stable in r²SCAN or might become so, and the hybrid hasn't tested any other charge. The valence-band top is the perfect cell's highest level, moved by r²SCAN's step from its k-point to the true top, and the gap of 3.1 eV is HSE06's by our DFT code. These values leave out spin–orbit coupling, which narrows the ground state's gap by 0.09 eV.", "As the Fermi level rises through the gap, the defect's charge goes from +1 to 0. (+1/0) lies 2.46 eV above the valence-band top and 0.64 eV below the conduction-band bottom. No negative state was found to be stable in the gap (but no starting structure put a second electron into the first one's distortion).", "Counting from the valence-band top, the study from r²SCAN's energies, in the same gap, has (+1/0) at 2.31 eV. That study's energy at a charge of 0 isn't plain r²SCAN's, whose self-interaction tends to spread a carrier. The trapped electron's energy is taken from its orbital, as calculated in the same structure without that carrier. Not all of that study's levels are settled.", "At a charge of +1, it has 8 O at 2.42 to 2.54 Å, where Ba had 8 O at 2.77 Å. At a charge of 0, with one unpaired electron and 49% of the atoms' spin on one Au, it has 8 O at 2.33 to 2.62 Å, where Ba had 8 O at 2.77 Å.", "With self-interaction taken out, the study in r²SCAN traps an electron 0.79 eV from the conduction-band bottom, at a charge of 0. Methods can differ by half an eV or more on such a carrier, even on one structure.", "At a charge of −1 the extra electrons spread widely from each of the search's usual starting structures that settled in PBEsol, whose conduction band lies too low. A DX centre isn't ruled out.", "HSE06 often makes so wide a gap too narrow, by a few tenths of an eV or, in the widest, by over 2 eV, so levels may lie further from one edge or both than is given, and one just inside the true gap may be missed."]}, "run_times": {"this_property": ["Our DFT code, r²SCAN single point (14 atoms, 4×4×4 k-mesh): 10 s on 4 vCPUs (AMD EPYC).", "Our DFT code, HSE06 single point with band energies (14 atoms, 4×4×4 k-mesh, bands at 2 k-points): 59 s on 16 vCPUs (AMD EPYC).", "Our DFT code, r²SCAN single point with band energies (14 atoms, 5×5×5 k-mesh, bands at 4 k-points): 13 s on 4 vCPUs (AMD EPYC).", "Our DFT code, r²SCAN DFPT Γ-point phonons, permittivity and Born charges with their ground state (14 atoms, 75 k-points, further k-points of its own for the field's response): 1.7 min on 4 vCPUs (Intel Xeon Platinum 8375C).", "pydefect, finite-size charge corrections, 18 runs: 2 to 3 s each on 4 vCPUs (AMD EPYC), summing to 43 s.", "Its runs, timed or not, include those on the perfect crystal, and the semilocal search for the defect's structures."]}}